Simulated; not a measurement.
{"formula": "Cu3TaTe4", "space_group": "P-43m", "property": "point defect", "of": {"defect": "Te vacancy"}, "method": {"name": "HSE06 supercell at one k-point, with the atoms held where r²SCAN+rVV10 left them after a search in PBEsol, and corrected for its size", "program": "VASP 6.6.1, with our DFT code for the band gap and the permittivities, and pydefect 0.10.1 for the correction", "known_error": "Seven anion vacancies' levels were 0.5 eV from measured ones on average."}, "notes": ["Charges from +2 to −2 were calculated, in a supercell of 48 atoms whose images lie 10.2 Å apart. There, at one mean-value k-point, away from Γ, VASP relaxed eleven defect structures with PBEsol, and then, with r²SCAN+rVV10, the best at each charge that the defect held. A relaxation stops, often at its first step in the second functional, once it is predicted to gain under 4 meV more in the first or 8 meV in the second, and that gain is counted. One that runs out of steps may have up to 50 meV left. The size correction (after Kumagai and Oba) uses a static permittivity of 9.2.", "The remaining notes are on the crystal's structure and ground state.", "r²SCAN+rVV10 puts Cu's and Ag's filled d levels too high, so such a compound's gap is typically 0.6 to 1.1 eV too narrow, and can close."], "structure": {"cell": {"a": 5.903}, "sites": [["Cu", "3c", 0, 0.5, 0.5], ["Ta", "1b", 0.5, 0.5, 0.5], ["Te", "4e", 0.2409, 0.2409, 0.2409]], "relaxed_in": "r²SCAN+rVV10", "starting_structure": "a calculated one from the Materials Project"}, "values": {"host_band_gap_eV": 1.72, "stable_charges": [1, 0, -1], "transition_levels": [{"charges": "+1/0", "above_valence_band_eV": 0.41, "below_conduction_band_eV": 1.31}, {"charges": "0/-1", "above_valence_band_eV": 1.55, "below_conduction_band_eV": 0.17}]}, "ground_state": {"method": "r²SCAN+rVV10", "program": "our DFT code", "energy_above_hull_meV_per_atom": 0, "magnetic_order": "none"}, "notes_on_the_results": {"notes": ["VASP then ran HSE06 on five of the defect's structures and on the perfect cell, with the atoms held. Those are the states that were stable in r²SCAN or might become so, and the hybrid hasn't tested any other charge. The valence-band top is the perfect cell's highest level, moved by r²SCAN's step from its k-point to the true top, and the gap of 1.7 eV is HSE06's by our DFT code. These values leave out spin–orbit coupling, which narrows the ground state's gap by 0.09 eV.", "As the Fermi level rises through the gap, the defect's charge goes from +1 to 0, then −1. (+1/0) lies 0.41 eV above the valence-band top and 1.31 eV below the conduction-band bottom. (0/−1) lies 1.55 eV above the valence-band top and 0.17 eV below the conduction-band bottom.", "Counting from the valence-band top, the study from r²SCAN+rVV10's energies, in the same gap, has (+1/0) at 0.48 eV; (0/−1) at 1.42 eV.", "At a charge of +1, with one unpaired electron and 78% of the atoms' spin on one Ta, its 3 nearest Cu (at first 2.59 Å away) move about 0.2 Å outwards, and its nearest Ta (at first 2.65 Å away) moves about 0.05 Å outwards. At a charge of 0, its 3 nearest Cu (at first 2.59 Å away) move by 0.3 to 0.5 Å inwards, and its nearest Ta (at first 2.65 Å away) moves about 0.1 Å outwards. At a charge of −1, with one unpaired electron and 54% of the atoms' spin on one Ta, its 3 nearest Cu (at first 2.59 Å away) move by 0.2 to 0.7 Å inwards, and its nearest Ta (at first 2.65 Å away) moves about 0.05 Å outwards."]}, "run_times": {"this_property": ["Our DFT code, r²SCAN single point, 2 runs (8 atoms): 6 s (54 k-points) and 14 s (256 k-points) on 4 vCPUs.", "Our DFT code, r²SCAN single point with band energies, 3 runs (8 atoms): from 7 s (5×5×5 k-mesh, bands at 4 k-points) to 19 s (54 k-points, bands at 29 k-points) on 4 vCPUs, summing to 38 s.", "Our DFT code, HSE06 single point with band energies (8 atoms, 5×5×5 k-mesh, bands at 6 k-points): 1.9 min on 16 vCPUs (Intel Xeon).", "Our DFT code, r²SCAN DFPT Γ-point phonons, permittivity and Born charges with their ground state (8 atoms, 5×5×5 k-mesh, further k-points of its own for the field's response): 22 s on 16 vCPUs (AMD EPYC).", "pydefect, finite-size charge corrections, 17 runs: 2 to 3 s each on 4 vCPUs, summing to 39 s.", "Its runs, timed or not, include those on the perfect crystal, and the semilocal search for the defect's structures."]}}